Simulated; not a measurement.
{"formula": "CsGaUI6", "space_group": "P-31c", "property": "electric field gradients and quadrupole couplings", "method": {"name": "r²SCAN+U (U = 1 eV on uranium)", "program": "dft", "known_error": "In our tests on 74 crystals, none a known magnet or with a U, 83 quadrupole couplings lay typically 10% from the measured ones, but small ones can be far off, and in four salts with nearly degenerate d orbitals Fe's Mössbauer splittings were mostly 1.6 to 3 times too large."}, "notes": ["The gradients are for atoms at rest. Vzz is the tensor's principal value of largest size. A coupling is the size of eQVzz/h, for the isotope's tabulated quadrupole moment Q (Stone, IAEA, INDC(NDS)-0833, 2021).", "Spin–orbit coupling is left out, which can move the gradients at and beside U and I. In our tests it moved some heavy elements' by next to nothing, and Bi's in Bi₂Se₃ by over half.", "The remaining notes are on the crystal's structure and ground state.", "The ground state's moments on uranium are the spins alone, without the orbital moments that spin–orbit coupling brings. The real moments on uranium, and their order, may be quite different, or they may vanish.", "In our tests on UO₂, CeO₂ and CeF₃, the gap in r²SCAN+U was about 1 to 3 eV too narrow (against the measured gaps in Chen and Kaltsoyannis, J. Phys. Chem. C 126, 11426, 2022; Lukens et al., Chemical Science, 2023; and Itoh et al., Journal of Luminescence, 2009).", "r²SCAN+U can choose the wrong magnetic order, or give one to a crystal that really has none."], "caution": "Some of these results are doubtful; see the notes after them.", "values": {"sites": {"Cs": {"Vzz_1e21_V_per_m2": -1.93, "asymmetry": 0.33, "isotope": "133Cs", "quadrupole_coupling_size_MHz": 0.16, "highest_NQR_line_MHz": 0.034}, "Ga": {"Vzz_1e21_V_per_m2": 0.19, "asymmetry": 0.85, "isotope": "69Ga", "quadrupole_coupling_size_MHz": 0.786, "highest_NQR_line_MHz": 0.437}, "U": {"Vzz_1e21_V_per_m2": null}, "I": {"Vzz_1e21_V_per_m2": -14.7, "asymmetry": 0.73, "isotope": "127I", "quadrupole_coupling_size_MHz": 244, "highest_NQR_line_MHz": 67.4}}}, "structure": {"cell": {"a": 8.209, "c": 16.584}, "sites": [["Cs", "2b", 0, 0, 0], ["Ga", "2c", "1/3", "2/3", 0.25], ["U", "2d", "2/3", "1/3", 0.25], ["I", "12i", 0.0196, 0.3793, 0.6445]], "relaxed_in": "r²SCAN+U (U = 1 eV on uranium)", "starting_structure": "a calculated one from the Alexandria database"}, "ground_state": {"method": "r²SCAN+U", "program": "dft", "energy_above_hull_meV_per_atom": 117, "magnetic_order": "antiferromagnetic", "kind_of_order_is_decided_in_this_method": false}, "notes_on_the_results": {"notes": ["In 10²¹ V/m², Vzz comes out as −8.9 (asymmetry 0.06) at U. That isn't given as a value, since the f shell may be partly filled, and this calculation can't be relied on for which of its orbitals are filled.", "By Löwdin's projections, I's p orbital along the axis of Vzz holds 1.84 electrons, and the two across it 1.69 each on average. These counts move charge from anions to cations, so they compare only between sites with like neighbours, and to about 0.03 electron. In our tests an imbalance of under 0.2 electron followed the gradient poorly.", "The gradients are those of the magnetic state, whose order, uneven filling of the orbitals or slight distortion can give a site a gradient or an asymmetry that the structure's symmetry forbids. Where it makes a site's atoms differ, the largest is given. Vzz runs from −14.7 to +13.0 at I. An NQR line leaves out the hyperfine field of that order, which would split it.", "Where the asymmetry is near 1, Vzz's sign and axis say little.", "The remaining notes are on the crystal's structure and ground state.", "The magnetic order is undecided, since the lowest states are too close to rank with confidence. The spins lie 8.2 Å or more apart and hardly couple, so they would be paramagnetic at all but the lowest temperatures.", "An order of the f orbitals strains the crystal by up to 0.7% and shifts atoms by up to 0.06 Å, which is averaged out in the structure that is given.", "The electrons with a U may settle in several states, and this is the lowest that a search found in this cell."]}, "run_times": {"this_property": ["r²SCAN+U single point with electric field gradients (36 atoms, 24 k-points, spin-polarised): 5.5 min on 16 vCPUs (Intel Xeon).", "r²SCAN+U single point (36 atoms, 24 k-points, spin-polarised): 14 min on 16 vCPUs (Intel Xeon).", "Together these used 5.2 vCPU-hours."]}}